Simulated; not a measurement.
{"formula": "SiC", "space_group": "F-43m", "property": "point defect", "of": {"defect": "H on C's site"}, "method": {"name": "HSE06 supercell at one k-point, with the atoms relaxed from where r²SCAN left them after a search in PBEsol, and corrected for its size, with r²SCAN's changes of energy in a larger supercell of 144 atoms", "program": "VASP 6.6.1, with our DFT code for the band gap and the permittivities, and pydefect 0.10.1 for the correction", "known_error": "This sort of defect wasn't checked systematically, but donors' levels deeper than 0.1 eV were 0.3 eV from measured ones on average, and anion vacancies' 0.5 eV; those tests had no larger supercell and no relaxation in the hybrid. This method failed a later check on impurities of many sorts, though it would have passed without the cases in Ge. It missed 11 of 52 measured levels, and we allowed at most a fifth. With each missed one put at a band edge, it was off by 17% of the gap on average, and a guess of mid-gap by 24%. That leaves out 54 more, which it hadn't settled or hadn't been run for. Of the 33 in hosts other than Ge it missed 2, and was off by 9%, against that guess's 24%."}, "notes": ["Only the nearest neighbours are listed, so longer bonds may be left out.", "The remaining notes are on the crystal's structure and ground state.", "The gap in r²SCAN is typically 20 to 30% too narrow, by our tests."], "caution": "Some of these results are doubtful; see the notes after them.", "structure": {"cell": {"a": 4.356}, "sites": [["Si", "4a", 0, 0, 0], ["C", "4c", 0.25, 0.25, 0.25]], "relaxed_in": "r²SCAN", "starting_structure": "a measured one from the Crystallography Open Database"}, "values": {"host_band_gap_eV": 2.23, "stable_charges": [3, 1, 0], "further_charges_may_be_stable": true, "transition_levels": [{"charges": "+3/+1", "above_valence_band_eV": 0.9, "below_conduction_band_eV": 1.33}, {"charges": "+1/0", "above_valence_band_eV": 2.05, "below_conduction_band_eV": 0.18}]}, "ground_state": {"method": "r²SCAN", "program": "our DFT code", "energy_above_hull_meV_per_atom": 0, "magnetic_order": "none"}, "notes_on_the_results": {"notes": ["Charges from +3 to −1 were calculated, in a supercell of 72 atoms whose images lie 9.7 Å apart. There, at one mean-value k-point, away from Γ, VASP relaxed 19 defect structures with PBEsol, and then, with r²SCAN, the best at each charge that the defect held. A relaxation stops, often at its first step in the second functional, once it is predicted to gain under 4 meV more in the first or 8 meV in the second, and that gain is counted. One that runs out of steps may have up to 50 meV left. The size correction (after Kumagai and Oba) uses a static permittivity of 9.8.", "VASP then relaxed the perfect cell and five of the defect's structures in HSE06, on the same lattice. The perfect cell's atoms hardly moved. The valence-band top is the perfect cell's highest level, moved by r²SCAN's step from its k-point to the true top, and the gap of 2.2 eV is HSE06's by our DFT code.", "With r²SCAN, VASP also relaxed the states that are stable or nearly so in a larger supercell, of 144 atoms whose images lie 12.7 Å apart, and corrected them likewise. That changed their energies by −0.14 eV at +3, −0.07 eV at +2, −0.03 eV at +1 and −0.04 eV at 0. HSE06 wasn't run in that cell, and its energies at those charges are given the same changes.", "As the Fermi level rises through the gap, the defect's charge goes from +3 to +1, then 0. (+3/+1) lies 0.90 eV above the valence-band top and 1.33 eV below the conduction-band bottom. It takes more than one electron at once, but there the charge +2 lies 0.08 eV higher, so near that a negative U isn't shown. (+1/0) lies 2.05 eV above the valence-band top and 0.18 eV below the conduction-band bottom. No negative state was found to be stable in the gap (though the crossing (0/−1) lies only 0.47 eV inside the conduction band).", "Counting from the valence-band top, the study from r²SCAN's energies, in the same gap, has (+3/+1) at 0.95 eV; (+1/0) at 2.09 eV.", "At a charge of +3, it has 4 Si at 1.94 to 2.32 Å, where C had 4 Si at 1.89 Å. At a charge of +1, it has 2 Si at 1.61 to 1.68 Å, where C had 4 Si at 1.89 Å (of which 2 Si are now 2.68 Å away), and lies 1.0 Å off the site. At a charge of 0, with one unpaired electron and 58% of the atoms' spin on two Si, it has 2 Si at 1.62 to 1.66 Å, where C had 4 Si at 1.89 Å (of which 2 Si are now 2.53 Å away), and lies 0.9 Å off the site.", "The defect's own relaxation in HSE06 gained 0.00 eV at +3, 0.01 eV at +2, 0.01 eV at +1, 0.01 eV at 0 and 0.00 eV at −1.", "The following capture's numbers are only for information, and aren't settled, since one of its two states isn't counted as stable. At a charge of +3 the defect can capture an electron from the conduction-band bottom, which frees 1.25 eV. The atoms then move, by 1.3 amu^½ Å in mass-weighted distance, and give 0.54 eV to phonons, so the emission peaks at 0.71 eV. Of that relaxation, 0.10 eV is the correction for the cell's size, mostly for the ions' polarisation beyond it. The motion and its forces are only those within the cell. By the forces that set off that motion, the phonons' mean energy is 50 meV, and so the Huang–Rhys factor is 11. That makes the band 0.39 eV wide at half its height in the cold, and 0.45 eV at 300 K. The two states' parabolas cross 0.23 eV up, which is the classical barrier to capture without light. Any error in HSE06's gap passes into these energies. This capture is at the level (+3/+2), 0.98 eV above the valence-band top and 1.25 eV below the conduction-band bottom. That isn't among the levels above, since the state at a charge of +2 misses being stable by 0.08 eV where it comes nearest. In that state, with one unpaired electron and 47% of the atoms' spin on two Si, it has 2 Si at 1.70 to 1.77 Å, where C had 4 Si at 1.89 Å (of which 2 Si are now 2.57 to 2.60 Å away), and lies 0.7 Å off the site.", "The functionals r²SCAN, HSE06 and DD-RSH-CAM agree that this defect can turn positive (a donor level), and that it is stable at a charge of +3, +1 and 0. A level counts here however deep it is, and needn't dope the crystal. Further charges may be stable in each. Of the levels that can be compared, (+1/0) differs most: r²SCAN, HSE06 and DD-RSH-CAM put it 94%, 92% and 89% of the way up their gaps, and differ by 5% of the gap. These results aren't independent: each hybrid starts from r²SCAN's structures and spins and tries no other charge, and r²SCAN takes HSE06's band edges.", "Across a series of dopants on C's site in this crystal, r²SCAN, HSE06 and DD-RSH-CAM only partly agree on the trend of the levels that all three give as values. Among 7 dopants, 14 pairs of those levels have the same charges and lie at least 5% of the gap apart in some functional, and all three put 10 of these pairs in the same order. That leaves out any level that one of them doesn't settle, on which they may agree less. On whether a dopant can turn positive, negative, both or neither anywhere in the gap, they agree for 7 of the 7 whose stable charges all three give."]}, "run_times": {"this_property": ["Our DFT code, r²SCAN single point (2 atoms, 432 k-points): 3 s on 4 vCPUs (AMD EPYC).", "Our DFT code, HSE06 single point with band energies (2 atoms, 432 k-points, bands at 1 k-point): 4 s on 16 vCPUs (AMD EPYC).", "Our DFT code, r²SCAN single point with band energies (2 atoms, 10×10×10 k-mesh, bands at 4 k-points): 3 s on 4 vCPUs (AMD EPYC).", "Our DFT code, r²SCAN DFPT Γ-point phonons, permittivity and Born charges with their ground state (2 atoms, 432 k-points, further k-points of its own for the field's response): 5 s on 4 vCPUs (AMD EPYC).", "pydefect, finite-size charge corrections, 30 runs: 2 to 3 s each on 4 vCPUs (AMD EPYC), summing to 73 s.", "Its runs, timed or not, include those on the perfect crystal, and the semilocal search for the defect's structures."]}}